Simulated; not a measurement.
{"fragment": "NO", "formula": "NO", "covered_by": "acac*, 5 in the cell, or 3.1 a nm²", "abbreviations": {"acac": "acetylacetonate, C5H7O2"}, "face": "Ir(111)", "about": "Part of a network of reactions for the thermal atomic layer deposition of Ir on itself. The slab was cut from the crystal at rev-vdW-DF2's lattice (a = 3.859 Å), and is 11.1 Å thick, with its lowest 67% of atoms held. In rev-vdW-DF2's tests of this slab with Cl, CO and an adatom, a finer k-mesh than the energies' moved an energy of adsorption by up to 0.02 eV (1.0%), a wider cell (where the site was the same) by 0.05 eV (2.3%), and more held layers by 0.06 eV (2.9%), where the percentages are of those energies' mean size.", "method": "Plane-wave PAW DFT in our DFT code. rev-vdW-DF2 made the structures and vibrations, from starts that learned potentials proposed, and r²SCAN+rVV10, optB88-vdW and RPBE are single points on those structures. optB88-vdW is close kin to rev-vdW-DF2, so their agreement shows little. RPBE has no dispersion, so it binds large fragments too weakly, to the slab and to each other. A star marks what is adsorbed. Energies are electronic, with no zero-point energy unless they say so. PET-MAD ran with D3 dispersion. The slab is Ir150, with its lowest 100 atoms held, in a cell of 1.61 nm² by 30 Å, with a dipole correction. Its k-mesh is 2×2 shifted for structures and 3×3 shifted for energies, which are extrapolated from a Gaussian smearing of 0.2 eV. Each energy had a search for lower electronic states. rev-vdW-DF2's also tested for a magnet, and the other methods have spin only where it found one. In a bond or a structure the slab's atoms are marked (s) and the layer's (l), and z is from the slab's highest atom under the layer alone. Atoms count as bonded within 1.22 times the sum of their covalent radii plus 0.1 Å, and hollows of different stacking aren't told apart. Wavenumbers are with the slab held still, so by the reduced mass the stretch of a bond to one of its atoms is too low, by up to about half where that atom is much the lighter. The layer is held still too, so the stretch of a heavy atom's bond to one of its light atoms can be several times too low. The layer's copies are spectators, and whatever the equation names is added to them. Every structure has that same count, which stay whole on the slab but are arranged anew, and its energy is taken against the layer alone, as its own search arranged it, which needn't be the lowest way. What is added can squeeze the spectators into the rest of a small cell, which can cost more than on a wide face at this coverage. Only a metal atom that is added, bare or in a complex, may bond to spectators, and not if one of its ligands is their like. Any other bond to one counts as another species, and so as another step. Whether such a layer would form, or last at a process's temperature, isn't tested here.", "the_layer_alone_in_rev-vdW-DF2": {"copies_by_their_bonds": {"C to 1 Ir; O to 1 Ir (×2)": 3, "C to 1 Ir (×2); O to 1 Ir (×2)": 2}}, "known_errors": ["Against 9 binding energies of H, O and small molecules on Ru, Rh and Ir, derived from measurements, the mean absolute error was 0.33 eV (29% of the mean size) in rev-vdW-DF2, 0.49 (43%) in r²SCAN+rVV10, 0.33 (29%) in optB88-vdW and 0.29 (25%) in RPBE. In rev-vdW-DF2, all of them were too strong. RPBE's error is mostly that of NH₃ and two alkanes, which it binds too weakly or not at all. In rev-vdW-DF2, 7 differences between them of over 0.2 eV (0.61 on average) were 25% off, and 100% had the right sign. So rev-vdW-DF2 missed our pass mark (0.2 eV and 25%, with differences under 50% off and 85% right in sign). Trends between faces are barely tested. No measured case had a halogen, a precursor or a large ligand, or was on Mo or a compound.", "That check is of clean faces. Among spectators only two values were checked, water's binding among O on Ru and CO's barrier to burning among O on Rh (with 0.44 of a layer, against the measured 0.5), and the mean absolute error was 0.18 eV (20% of the mean size) in rev-vdW-DF2, 0.33 (37%) in r²SCAN+rVV10, 0.18 (21%) in optB88-vdW and 0.27 (30%) in RPBE. These are too few for a pass.", "A lower arrangement may exist. A fragment that is no step's reactant has seldom had such a start.", "Of 161 random states and tops on covered faces, a search twice as long from another seed found one lower by over 0.1 eV for 29 (18%), by 1.12 eV at most, and only a higher one for 25. It found one for 1 of the 2 that had none.", "In 14 random cases with no spin in the narrower cells, VASP's r²SCAN+rVV10 gave the saddles' heights over their two ends within 0.008 eV of this program's on average (1.0% of their mean size), and 0.04 eV at worst."], "search": "The learned potential PET-MAD relaxed 73 starts, and then 32 changes to the lowest. Some were set aside, as it bonded to a spectator (11 starts); two spectators came within bonding distance (2 starts). Another learned potential relaxed the lowest again. DFT relaxed 4 of the proposed structures.", "reaction": "NO(g) → NO*", "its_energy_eV": {"covered": {"rev-vdW-DF2": -2.15, "r²SCAN+rVV10": -2.19, "optB88-vdW": -1.99, "RPBE": -1.06, "range": "1.13 eV, 61% of their mean size (0.20 eV without RPBE)", "signs": "agree"}, "clean": {"rev-vdW-DF2": -2.24, "r²SCAN+rVV10": -2.26, "optB88-vdW": -2.15, "RPBE": -1.55}}, "rise_from_the_clean_face_eV": {"rev-vdW-DF2": 0.09, "r²SCAN+rVV10": 0.07, "optB88-vdW": 0.16, "RPBE": 0.49, "range": "0.42 eV, 207% of their mean size (0.09 eV without RPBE)", "signs": "agree"}, "in_rev-vdW-DF2": {"bonded": "N to 3 Ir", "bonded_on_the_clean_face": "N to 3 Ir", "bonds_to_the_slab_Å": {"N1–Ir(s)": [2.06, 2.07, 2.08]}, "own_bonds_Å": {"N1–O2": 1.24}, "bader_charge_e": -0.69, "bader_charges_e": {"N1": -0.2, "O2": -0.49}, "work_function_eV": {"the_layer_alone": 3.24, "with_it": 3.39}, "wavenumbers_cm-1": "170 227 360 404 431 1334", "to_the_nearest_spectators_Å": ["O2–H(l) 2.09", "O2–H(l) 2.28", "O2–H(l) 2.33"], "structure_Å": "N1 0.00 0.00 1.23; O2 0.02 -0.07 2.46; Ir(s) -1.37 0.78 -0.10; Ir(s) 0.01 -1.57 -0.13; Ir(s) 1.37 0.79 -0.12; H(l) -1.72 -1.08 3.04; H(l) 1.11 1.63 3.52; H(l) 1.87 -1.47 2.40"}, "notes": ["Some of the clean face's values are from a cell of another width."], "run_times": ["a search for a fragment's layers with the learned potential PET-MAD (276 atoms): 7,503 s on 16 vCPUs (AMD EPYC).", "anneals by molecular dynamics, and relaxations with a learned potential, and not DFT (220 atoms): 168 s on one shared H100.", "relaxations with a learned potential, and not DFT, 2 runs (220 to 222 atoms): 2 to 5 s each on one shared H100.", "rev-vdW-DF2 relaxation of a slab in our DFT code, 9 runs (220 to 222 atoms): 433 to 1,280 s each on 16 vCPUs (AMD EPYC, Intel Xeon).", "a run of our DFT code that needed more memory (220 atoms): 724 s on 32 vCPUs (AMD EPYC).", "rev-vdW-DF2 single point on a slab in our DFT code, with a search for lower electronic states (220 atoms): 925 s on 60 vCPUs (Intel Xeon).", "a search for a fragment's poses with the learned potential PET-MAD (152 atoms): 280 s on 16 vCPUs (AMD EPYC).", "a search for a fragment's poses among spectators with the learned potential PET-MAD (222 atoms): 1,213 s on 16 vCPUs (AMD EPYC).", "rev-vdW-DF2 single point on a slab in our DFT code, with a search for lower electronic states, 2 runs (220 to 222 atoms): 1,086 to 3,268 s each on 32 vCPUs (AMD EPYC, Intel Xeon).", "r²SCAN+rVV10 single point on a slab in our DFT code, with a search for lower electronic states, 2 runs (220 to 222 atoms): 450 to 532 s each on 32 vCPUs (AMD EPYC).", "optB88-vdW single point on a slab in our DFT code, with a search for lower electronic states, 2 runs (220 to 222 atoms): 181 to 193 s each on 32 vCPUs (AMD EPYC, Intel Xeon).", "RPBE single point on a slab in our DFT code, with a search for lower electronic states, 2 runs (220 to 222 atoms): 128 to 165 s each on 32 vCPUs (AMD EPYC).", "rev-vdW-DF2 single point on a slab in our DFT code, with a search for lower electronic states (220 atoms): 176 s on 16 vCPUs (AMD EPYC).", "rev-vdW-DF2 force constants of an adsorbate by finite differences in our DFT code (222 atoms): 691 s on 16 vCPUs (AMD EPYC)."]}